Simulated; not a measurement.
{"material": "Ti₂AlN on AlGaN₂(10-10)", "family": "contacts to nitride semiconductors", "design": {"semiconductor": "AlGaN2", "face": "(10-10)", "contact": "Ti2AlN"}, "name": "Ti₂AlN on AlGaN₂(10-10)", "semiconductor": "AlGaN2", "semiconductor_face": "(10-10)", "contact": "Ti2AlN", "contact_structure": "MAX phase", "contact_space_group": "P6_3/mmc", "spin": "none, so any magnetic order is left out", "terminating_element": null, "segregated_element": null, "method": "Periodic cells of alternating semiconductor and contact, each with two interfaces and its own orientation of the contact, which takes the strain. The learned potential PET-MAD chose each cell's endings and arrangement. Our DFT code then relaxed all but the semiconductor's middle in r²SCAN (PAW, 480 eV). A barrier joins r²SCAN's Fermi level to the bulk's HSE06 band edges through the electrostatic potential in that middle, with spin–orbit coupling in the valence edge. It is the named face's, and the interface energy is the mean of that face's and the opposite one's. The interface energy is against the bulk semiconductor and the strained contact, whose strain energy is the learned potential's, at the chemical potentials given, which are in the middle of any range that is left free, and against the pure element for any added atoms. That with no reservoir has each cell at the potentials that favour it least, of those that the two crystals allow with the difference between the two mixed elements held as given. A relaxation has settled once its forces are under 0.12 eV/Å and the next step promises under 0.03 eV, or once they are under 0.35 eV/Å and two steps have gained under 0.03 eV.", "check_against_measurements": {"summary": "This method failed its comparison with measurements on such contacts. Against published electron barriers of 13 contacts on GaN and AlN, it was 1.16 eV off (root mean square), though studies of n-type and p-type layers differ by more than that among themselves. Within one study, the difference between two contacts was 1.00 eV off, which is worse than the 0.42 eV of predicting none. AlGaN₂, BN, most compounds and interface energies are unchecked. That comparison came before the search was made to favour stoichiometric faces, and a rerun of most of its cases was still worse than predicting none. The calculated gaps of GaN and AlN are 3.15 and 5.61 eV, against a measured 3.43 (Liu et al., MRS Proceedings) and 6.02 (Physical Review B 82, 075208, 2010). So these values are this method's, and aren't known to be a real contact's.", "properties": {}}, "notes": ["this face is nonpolar, but the ordered crystal's two sides differ, so the barrier is one side's, and is rough, as the potential's slope in the semiconductor's middle is followed in a straight line to the face", "every interface is clean and at 0 K; the search lets the outer 3 to 4 Å of each crystal mix, which for a reactive metal can take up most or all of the contact, as that may be only 11 Å thick", "the search is short and can miss the lowest arrangement, and the barriers have no image lowering or band bending", "the k-mesh is shifted to leave out the zone's centre, so states at a band's very edge aren't sampled; a negative barrier means that the Fermi level lies in the band, and its size is rough", "VASP supplied the band edges' small steps from the k-mesh to the true extrema, and the spin–orbit shift", "the two mixed elements' chemical potentials differ as the energies of formation of AlN and GaN do, or as nearly as the contact allows", "AlGaN₂ is an ordered crystal, which stands for the alloy with equal parts"], "caution": "Some of these results are doubtful; see the notes after them.", "electron_barrier_eV": 1.58, "hole_barrier_eV": 2.6, "hse06_band_gap_eV": 4.18, "interface_energy_J_per_m2": -2.07, "interface_energy_with_no_reservoir_J_per_m2": -0.62, "values_are": "means over the cells", "cells_without_a_result": 0, "barrier_standard_error_eV": 0.27, "barrier_standard_error_is": "from the 0.27 eV by which such a contact's cells usually scatter", "chemical_potentials_against_the_elements_eV": {"Al": -2.6, "Ga": -0.65, "N": -0.65, "Ti": -0.97}, "cells": [{"contact_face": "(0001)", "contact_strains_percent": [5.7, -1.1], "area_angstrom2": 32.1, "formula": "Al28Ga18N55Ti33", "electron_barrier_eV": 1.58, "hole_barrier_eV": 2.6, "interface_energy_J_per_m2": -2.07, "rough_electron_barrier_at_the_opposite_face_eV": 1.05, "k_mesh": [6, 6, 1], "largest_force_eV_per_angstrom": 0.04, "relaxation_settled": true, "thickest_mixed_layer_angstrom": 1.3, "contact_atoms": 61, "contact_atoms_over_3.6_angstrom_from_the_semiconductors": 40, "structure_from_the_learned_potential": {"lattice_angstrom": [[3.145, 5.098, 0.0], [-3.145, 5.098, 0.0], [1.602, 1.96, 50.043]], "species": ["Ti", "Ti", "Ti", "Ti", "N", "N", "N", "N", "Ti", "Ti", "Ti", "Ti", "N", "N", "N", "Ga", "Ti", "Ga", "N", "N", "Al", "Al", "N", "Ga", "Ga", "N", "Al", "N", "Al", "N", "Ga", "N", "Ga", "N", "Al", "N", "Al", "N", "Ga", "N", "Ga", "N", "Al", "N", "Al", "N", "Ga", "N", "Ga", "N", "Al", "N", "Al", "N", "Ga", "N", "Ga", "N", "Al", "N", "Al", "N", "Ga", "N", "Ga", "N", "Al", "Al", "N", "N", "N", "N", "Ga", "Ga", "Al", "Al", "N", "N", "N", "N", "Ga", "Ga", "Ti", "Ti", "N", "N", "N", "N", "Ti", "Ti", "N", "N", "N", "N", "Ti", "Ti", "Ti", "Ti", "Al", "Al", "Al", "Al", "Ti", "Ti", "Ti", "Ti", "N", "N", "N", "N", "Ti", "Ti", "Ti", "Ti", "Al", "Al", "Al", "Al", "Ti", "Ti", "Ti", "Ti", "N", "N", "N", "N", "Ti", "Ti", "Ti", "Ti", "Al", "Al", "Al", "Al"], "cartesian_positions_angstrom": [[-0.03, 1.399, -15.246], [-1.608, 3.948, -15.242], [1.535, 3.944, -15.242], [-0.033, 6.502, -15.216], [-0.037, 4.818, -14.137], [-1.601, 7.333, -14.139], [1.534, 7.335, -14.128], [-0.036, 9.885, -14.114], [-0.062, 3.139, -12.977], [-1.681, 5.612, -12.888], [1.665, 5.62, -12.879], [0.002, 8.23, -12.874], [-1.586, 3.911, -11.832], [1.534, 3.903, -11.799], [-0.06, 1.538, -11.638], [-0.1, 5.748, -10.745], [1.29, 2.517, -10.584], [1.501, 7.597, -10.52], [-1.551, 3.227, -8.699], [1.549, 3.202, -8.679], [-1.49, 5.112, -8.587], [1.492, 5.076, -8.573], [-0.008, 0.574, -7.81], [-0.002, 7.663, -7.748], [-0.011, 2.536, -7.727], [0.01, 5.705, -7.605], [0.002, 5.095, -5.839], [-0.003, 3.196, -5.928], [0.0, 0.011, -5.898], [0.002, 8.323, -5.938], [-1.573, 2.55, -4.994], [1.573, 5.681, -4.994], [1.573, 2.55, -4.994], [-1.573, 5.681, -4.994], [1.573, 5.109, -3.178], [1.573, 3.217, -3.178], [-1.573, 5.109, -3.178], [-1.573, 3.217, -3.178], [0.0, 2.55, -2.27], [0.0, 0.584, -2.27], [0.0, 7.647, -2.27], [0.0, 5.681, -2.27], [0.0, 0.012, -0.454], [0.0, 8.314, -0.454], [0.0, 5.109, -0.454], [0.0, 3.217, -0.454], [1.573, 2.55, 0.454], [-1.573, 5.681, 0.454], [-1.573, 2.55, 0.454], [1.573, 5.681, 0.454], [-1.573, 5.109, 2.27], [-1.573, 3.217, 2.27], [1.573, 5.109, 2.27], [1.573, 3.217, 2.27], [0.0, 7.647, 3.178], [0.0, 5.681, 3.178], [0.0, 2.55, 3.178], [0.0, 0.584, 3.178], [0.0, 5.109, 4.994], [0.0, 3.217, 4.994], [0.0, 0.012, 4.994], [0.0, 8.314, 4.994], [-1.572, 2.553, 5.898], [1.572, 5.686, 5.901], [1.573, 2.553, 5.898], [-1.573, 5.686, 5.901], [-1.572, 5.109, 7.692], [1.574, 5.109, 7.692], [1.573, 3.216, 7.74], [-1.573, 3.216, 7.74], [0.0, 0.588, 8.601], [0.0, 5.685, 8.601], [0.0, 2.55, 8.634], [0.0, 7.648, 8.634], [0.001, 10.209, 10.375], [0.001, 5.111, 10.375], [0.0, 3.221, 10.493], [0.0, 8.318, 10.493], [-1.572, 5.711, 11.258], [1.573, 5.71, 11.258], [1.574, 7.682, 11.415], [-1.572, 7.682, 11.415], [-1.572, 5.162, 13.147], [1.573, 5.162, 13.147], [-1.573, 3.23, 13.309], [1.572, 3.23, 13.309], [-0.0, 0.804, 13.826], [-0.0, 5.901, 13.827], [0.005, 2.618, 14.549], [0.006, 7.716, 14.548], [1.57, 6.866, 15.92], [-1.576, 6.866, 15.92], [-0.001, 9.189, 16.057], [-0.001, 4.091, 16.057], [-0.001, 5.898, 16.764], [-0.001, 0.8, 16.765], [1.571, 3.384, 17.006], [-1.574, 3.384, 17.006], [-0.002, 2.489, 19.184], [-1.577, 5.135, 19.165], [1.568, 5.135, 19.165], [-0.002, 7.586, 19.184], [-0.004, 0.816, 21.413], [-1.576, 3.364, 21.384], [1.569, 3.364, 21.384], [-0.004, 5.913, 21.413], [1.568, 6.759, 22.532], [-0.005, 9.303, 22.531], [-0.005, 4.206, 22.531], [-1.578, 6.759, 22.532], [-0.004, 2.503, 23.664], [-1.577, 5.048, 23.666], [1.568, 5.048, 23.666], [-0.004, 7.601, 23.664], [-0.006, 0.783, 25.88], [-1.579, 3.332, 25.88], [1.567, 3.332, 25.88], [-0.006, 5.88, 25.88], [-0.006, 2.501, 28.094], [-1.58, 5.05, 28.094], [1.566, 5.05, 28.094], [-0.007, 7.599, 28.095], [1.566, 6.757, 29.229], [-0.008, 9.306, 29.23], [-0.007, 4.209, 29.229], [-1.58, 6.758, 29.23], [-0.007, 0.816, 30.363], [-1.579, 3.365, 30.359], [1.566, 3.365, 30.363], [-0.006, 5.914, 30.363], [-0.011, 2.536, 32.584], [-1.577, 5.082, 32.584], [1.568, 5.082, 32.583], [0.004, 7.632, 32.583]]}, "structure_relaxed_in_r2scan": {"lattice_angstrom": [[3.145, 5.098, 0.0], [-3.145, 5.098, 0.0], [1.554, 2.043, 50.101]], "species": ["Ti", "Ti", "Ti", "Ti", "N", "N", "N", "N", "Ti", "Ti", "Ti", "Ti", "N", "N", "N", "Ga", "Ti", "Ga", "N", "N", "Al", "Al", "N", "Ga", "Ga", "N", "Al", "N", "Al", "N", "Ga", "N", "Ga", "N", "Al", "N", "Al", "N", "Ga", "N", "Ga", "N", "Al", "N", "Al", "N", "Ga", "N", "Ga", "N", "Al", "N", "Al", "N", "Ga", "N", "Ga", "N", "Al", "N", "Al", "N", "Ga", "N", "Ga", "N", "Al", "Al", "N", "N", "N", "N", "Ga", "Ga", "Al", "Al", "N", "N", "N", "N", "Ga", "Ga", "Ti", "Ti", "N", "N", "N", "N", "Ti", "Ti", "N", "N", "N", "N", "Ti", "Ti", "Ti", "Ti", "Al", "Al", "Al", "Al", "Ti", "Ti", "Ti", "Ti", "N", "N", "N", "N", "Ti", "Ti", "Ti", "Ti", "Al", "Al", "Al", "Al", "Ti", "Ti", "Ti", "Ti", "N", "N", "N", "N", "Ti", "Ti", "Ti", "Ti", "Al", "Al", "Al", "Al"], "cartesian_positions_angstrom": [[0.02, 1.306, -15.263], [-1.556, 3.858, -15.272], [1.588, 3.864, -15.254], [0.026, 6.411, -15.226], [0.008, 4.73, -14.127], [-1.548, 7.251, -14.152], [1.587, 7.25, -14.133], [0.016, 9.799, -14.11], [-0.019, 3.045, -12.986], [-1.617, 5.51, -12.923], [1.694, 5.538, -12.882], [0.039, 8.14, -12.893], [-1.532, 3.85, -11.862], [1.6, 3.81, -11.832], [0.009, 1.459, -11.651], [-0.069, 5.791, -10.74], [1.294, 2.508, -10.573], [1.477, 7.615, -10.501], [-1.556, 3.245, -8.664], [1.547, 3.209, -8.667], [-1.479, 5.129, -8.614], [1.486, 5.093, -8.618], [-0.004, 0.581, -7.804], [-0.005, 7.665, -7.756], [-0.011, 2.548, -7.73], [0.012, 5.711, -7.602], [0.002, 5.098, -5.853], [-0.002, 3.198, -5.907], [-0.001, 0.014, -5.923], [-0.0, 8.323, -5.921], [-1.573, 2.55, -4.994], [1.573, 5.681, -4.994], [1.573, 2.55, -4.994], [-1.573, 5.681, -4.994], [1.573, 5.109, -3.178], [1.573, 3.217, -3.178], [-1.573, 5.109, -3.178], [-1.573, 3.217, -3.178], [0.0, 2.55, -2.27], [0.0, 0.584, -2.27], [0.0, 7.647, -2.27], [0.0, 5.681, -2.27], [0.0, 0.012, -0.454], [0.0, 8.314, -0.454], [0.0, 5.109, -0.454], [0.0, 3.217, -0.454], [1.573, 2.55, 0.454], [-1.573, 5.681, 0.454], [-1.573, 2.55, 0.454], [1.573, 5.681, 0.454], [-1.573, 5.109, 2.27], [-1.573, 3.217, 2.27], [1.573, 5.109, 2.27], [1.573, 3.217, 2.27], [0.0, 7.647, 3.178], [0.0, 5.681, 3.178], [0.0, 2.55, 3.178], [0.0, 0.584, 3.178], [0.0, 5.109, 4.994], [0.0, 3.217, 4.994], [0.0, 0.012, 4.994], [0.0, 8.314, 4.994], [-1.573, 2.553, 5.909], [1.573, 5.688, 5.888], [1.573, 2.553, 5.909], [-1.573, 5.688, 5.888], [-1.573, 5.113, 7.698], [1.572, 5.113, 7.698], [1.572, 3.217, 7.729], [-1.573, 3.217, 7.729], [-0.0, 0.594, 8.585], [-0.0, 5.692, 8.585], [-0.0, 2.555, 8.65], [-0.0, 7.653, 8.65], [-0.001, 10.22, 10.387], [-0.001, 5.122, 10.387], [-0.001, 3.228, 10.476], [-0.001, 8.326, 10.476], [-1.573, 5.72, 11.242], [1.572, 5.72, 11.242], [1.572, 7.688, 11.429], [-1.573, 7.688, 11.429], [-1.574, 5.162, 13.153], [1.572, 5.162, 13.153], [-1.574, 3.25, 13.277], [1.572, 3.25, 13.277], [-0.001, 0.804, 13.798], [-0.001, 5.901, 13.798], [-0.002, 2.598, 14.557], [-0.002, 7.696, 14.556], [1.571, 6.888, 15.903], [-1.574, 6.888, 15.903], [-0.002, 9.187, 16.068], [-0.002, 4.09, 16.068], [-0.001, 5.9, 16.761], [-0.002, 0.803, 16.762], [1.571, 3.398, 16.995], [-1.574, 3.398, 16.995], [-0.002, 2.532, 19.194], [-1.575, 5.182, 19.163], [1.57, 5.182, 19.163], [-0.002, 7.629, 19.194], [-0.002, 0.819, 21.423], [-1.575, 3.366, 21.395], [1.57, 3.366, 21.396], [-0.002, 5.916, 21.423], [1.57, 6.759, 22.541], [-0.002, 9.302, 22.54], [-0.002, 4.204, 22.54], [-1.575, 6.759, 22.541], [-0.002, 2.502, 23.682], [-1.575, 5.048, 23.685], [1.57, 5.048, 23.686], [-0.002, 7.6, 23.682], [-0.002, 0.736, 25.902], [-1.575, 3.287, 25.901], [1.57, 3.287, 25.901], [-0.002, 5.834, 25.902], [-0.002, 2.496, 28.121], [-1.575, 5.044, 28.12], [1.57, 5.043, 28.12], [-0.002, 7.593, 28.122], [1.571, 6.753, 29.264], [-0.003, 9.301, 29.264], [-0.001, 4.204, 29.266], [-1.575, 6.752, 29.264], [-0.003, 0.815, 30.402], [-1.575, 3.364, 30.402], [1.572, 3.361, 30.408], [-0.002, 5.912, 30.403], [-0.015, 2.574, 32.632], [-1.581, 5.116, 32.633], [1.573, 5.112, 32.628], [0.014, 7.672, 32.631]]}}], "notes_on_the_results": {"notes": ["a negative interface energy may mean that the two crystals gain by reacting, or may come from where a free chemical potential was put in its range. The barrier is that of the arrangements found, and another search could give a different one", "the search could add or remove atoms at the chemical potentials given, as if from a reservoir, and the interface energy includes what that gained; had the two crystals been their only source, with pure elements left over or the alloy's proportions shifted, the same cells would give −0.62 J/m², or less if those elements reacted in turn"]}, "run_times": ["structure search with the learned potential PET-MAD (134 atoms): 652 s on 16 vCPUs (AMD EPYC).", "r²SCAN relaxation in our DFT code (134 atoms): 388 s on 16 vCPUs (AMD EPYC).", "r²SCAN single point in our DFT code (134 atoms): 1,048 s on 16 vCPUs (AMD EPYC)."]}